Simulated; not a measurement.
{"formula": "Hg3AsS4Br", "space_group": "P6_3mc", "property": "a U for most anions' p and metals' d shells, and the gap", "method": {"name": "ACBN0, starting from the crystal as relaxed in r²SCAN", "program": "Octopus 16.4; Quantum ESPRESSO 7.5", "run_in": "PBEsol+U by ACBN0", "as_run": ["Octopus calculated a U, less its J, for each shell below, from its own orbitals and occupations by ACBN0, self-consistently in PBEsol, without spin or spin–orbit coupling and with no atom moved."], "by_quantity": ["band gap: PBEsol with ACBN0's U's"], "in_general": "ACBN0 gives most anions' p shells and most metals' filled or filling d shells a U, from their Hartree–Fock energy, self-consistently in PBEsol without spin–orbit coupling. Its orbitals aren't orthogonalised, which can change gaps by 1 eV. A magnet starts from its ground state's order, and its orbitals' states aren't searched. On 67 crystals, four magnetic, our tests missed measured gaps by 0.5 eV on average, and by up to 2.4. Octopus calculates the U's and the bands, and Quantum ESPRESSO checks the gap with the same U's. Our own scripts read the gaps from them."}, "notes": ["Octopus calculated a U, less its J, for each shell below, from its own orbitals and occupations by ACBN0, self-consistently in PBEsol, without spin or spin–orbit coupling and with no atom moved.", "The band edges were sought on the k-mesh, and at the ground state's own edges and nearest valleys."], "values": {"band_gap_by_ACBN0_in_eV": 1.72, "mean_U_of_the_most_electronegative_anion's_p_shell_by_ACBN0_in_eV": 0.7}, "structure": {"cell": {"a": 7.505, "c": 9.626}, "sites": [["Hg", "6c", 0.496, 0.504, 0], ["As", "2a", 0, 0, 0.0128], ["S", "2b", "1/3", "2/3", 0.1328], ["S", "6c", 0.1492, 0.8508, 0.3874], ["Br", "2b", "1/3", "2/3", 0.7174]], "relaxed_in": "r²SCAN", "starting_structure": "a measured one from the Crystallography Open Database"}, "notes_on_the_results": {"notes": ["Hubbard U: Hg 5d 8.99, As 4p 0.16, Br 4p 0.73, S1 3p 2.25 and S2 3p 2.32 eV. No other shell gets one. A state counts towards a U by its share on that shell, so the U is smaller, often by half, where the shell's band mixes with another.", "Band gap: those U's give 1.72 eV (Quantum ESPRESSO, which checks it, gives 1.74 eV). It is indirect, and the least direct one is 1.90 eV. In plain PBEsol, on the same structure, the gap is 1.39 eV."]}, "run_times": {"this_calculation": ["Octopus, PBEsol ACBN0 self-consistent DFT+U ground state with a second run without U (18 atoms, 2×2×2 k-mesh, 44×44×58 real-space grid): 51 min on 16 vCPUs (AMD EPYC)."]}}